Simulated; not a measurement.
{"formula": "Rb8Sb2S", "space_group": "Immm", "property": "Bader charges", "method": {"name": "r²SCAN+rVV10, with Bader's analysis of the density", "program": "our DFT code", "known_error": "In our tests on over 100 crystals, our DFT code's and VASP's mean charges of an element differed by 0.01 e in the median, and by about 0.3 e at most, in perchlorates, where our DFT code's match a calculation with all the electrons."}, "notes": ["A Bader charge is not an oxidation state: in a salt it's usually smaller, and in an alloy it also counts how the atoms share the space.", "Our own script averages the atoms' charges, and gives any maximum of the density on a bond between two like atoms of a non-metal or metalloid to those atoms.", "The values leave out spin–orbit coupling.", "The remaining notes are on the crystal's structure and ground state.", "Without spin–orbit coupling, a narrow gap in r²SCAN+rVV10 of a compound of Sb, Te, Hg or Tl can be too wide as well as too narrow."], "values": {"mean_charges_e": {"Rb": 0.7, "Sb": -2.0, "S": -1.57}, "mean_basin_volumes_Å3": {"Rb": 32.5, "Sb": 71.2, "S": 50.6}}, "structure": {"cell": {"a": 6.112, "b": 8.105, "c": 18.566}, "sites": [["Rb", "4g", 0, 0.2503, 0], ["Rb", "4i", 0, 0, 0.2019], ["Rb", "8l", 0, 0.2505, 0.3612], ["Sb", "4j", 0.5, 0, 0.325], ["S", "2b", 0, 0.5, 0.5]], "relaxed_in": "r²SCAN+rVV10", "starting_structure": "a calculated one from the Alexandria database"}, "ground_state": {"method": "r²SCAN+rVV10", "program": "our DFT code", "energy_above_hull_meV_per_atom": 20, "magnetic_order": "none"}, "notes_on_the_results": {"notes": ["The remaining notes are on the crystal's structure and ground state.", "The crystal's relaxation began in space group C2/m with 11 atoms in the primitive cell, and ended within 0.03 Å of the higher symmetry of space group Immm."]}, "run_times": {"this_property": ["Our DFT code, r²SCAN+rVV10 single point with Bader charges (11 atoms, 100 k-points): 15 s on 16 vCPUs (Intel Xeon)."]}}